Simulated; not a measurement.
{"formula": "BaSe", "space_group": "Pm-3m", "property": "surface energy and band edges", "of": {"face": "(2 1 1)", "termination": "BaSe, with BaSe at 1.61 Å beneath it as cut"}, "method": {"name": "r²SCAN+rVV10 on a slab, with HSE06 for the band edges that are marked so", "program": "dft", "known_error": "In our tests on ten faces, ionisation energies were on average 0.4 eV off in HSE06 and 0.8 in r²SCAN, and up to 1.1 and 1.7 too low (MgO), and seven faces' affinities 0.3 and 0.4 eV off on average, and up to 0.9 and 1.2; the surface energy is untested."}, "notes": ["The cut breaks 20.9 Ba–Se (3.42 Å) bonds per nm², for the two new faces together.", "The slab is bare and stoichiometric. A learned potential (PET-OMat) chose its cut and starting positions, from which r²SCAN+rVV10 relaxed it, with its middle held. A reconstruction may have been missed.", "The remaining notes are on the crystal's structure and ground state.", "A real form can lie above another if it is made at high pressure or temperature. DFT can also misrank two forms, as r²SCAN puts rutile above anatase, and hcp Co above bcc.", "The gap in r²SCAN+rVV10 is typically 20 to 30% too narrow, by our tests."], "structure": {"cell": {"a": 3.953}, "sites": [["Ba", "1a", 0, 0, 0], ["Se", "1b", 0.5, 0.5, 0.5]], "relaxed_in": "r²SCAN+rVV10", "starting_structure": "a calculated one from the Materials Project", "slab": {"atoms": 28, "thickness_A": 22.6, "surface_cell": {"a": 5.59, "b": 6.85, "gamma": 90.0}}}, "values": {"surface_energy_J_per_m2": 0.59, "ionisation_energy_eV": 4.2, "electron_affinity_eV": 2.61, "ionisation_energy_hse06_eV": 4.42, "electron_affinity_hse06_eV": 2.37, "gap_at_face_eV": 1.6, "tensile_surface_stress_averaged_over_directions_N_per_m": 0.6, "outer_atoms_move_out_from_slab_middle_A": {"Ba": -0.17, "Se": 0.01}}, "measured": ["Measured on BaSe (cubic, Fm-3m): electron affinity 0.95 eV (298 K).", "Measured on BaSe (cubic, Fm-3m): ionisation energy 4.7 eV (298 K, photoelectric threshold)."], "ground_state": {"method": "r²SCAN+rVV10", "program": "dft", "energy_above_hull_meV_per_atom": 154, "magnetic_order": "none"}, "notes_on_the_results": {"notes": ["Another cut of this face gives 0.56 J/m².", "The remaining notes are on the crystal's structure and ground state.", "The crystal lies 154 meV per atom above another structure of this formula, a measured one (COD 9008601) in space group Fm-3m."]}, "run_times": {"this_property": ["The learned potential PET-OMat, first guess at the structure, which DFT may not use (2 atoms): 8 s on 4 vCPUs (AMD EPYC).", "The learned potential PET-OMat, screening and relaxations of candidate slabs, 3 runs (at most 128 atoms): from 21 s (1 face) to 2.0 min (8 faces) on 16 vCPUs (AMD EPYC), summing to 2.7 min.", "r²SCAN+rVV10 relaxation in a fixed cell, 9 runs (cell with vacuum): from 8 s (16 atoms, 15 k-points, 2 steps) to 57 s (56 atoms, 6 k-points, 5 steps) on 16 vCPUs (AMD EPYC), summing to 4.8 min.", "r²SCAN+rVV10 relaxation in a fixed cell (12 atoms, 15 k-points, cell with vacuum, 4 steps): 19 s on 4 vCPUs (AMD EPYC).", "r²SCAN+rVV10 single point, 9 runs: from 6 s (2 atoms, 180 k-points) to 29 s (16 atoms, 24 k-points, cell with vacuum) on 4 vCPUs (AMD EPYC), summing to 2.2 min.", "r²SCAN+rVV10 single point, 10 runs (cell with vacuum): from 10 s (28 atoms, 12 k-points) to 51 s (56 atoms, 6 k-points) on 16 vCPUs (AMD EPYC), summing to 3.4 min.", "r²SCAN+rVV10 single point with band energies, 5 runs (cell with vacuum): from 25 s (16 atoms, 24 k-points, bands at 33 k-points) to 1.9 min (56 atoms, 6 k-points, bands at 14 k-points) on 16 vCPUs (AMD EPYC), summing to 5.0 min.", "r²SCAN+rVV10 single point with band energies, 2 runs (2 atoms, bands at 1 k-point): 4 s (108 k-points) and 5 s (128 k-points) on 4 vCPUs (AMD EPYC).", "HSE06 single point (2 atoms, 128 k-points): 6 s on 16 vCPUs (AMD EPYC).", "HSE06 single point, 5 runs (cell with vacuum): from 17 s (12 atoms, 12 k-points) to 2.1 min (40 atoms, 4 k-points) on 16 vCPUs (AMD EPYC), summing to 5.4 min.", "Together these used 5.9 vCPU-hours.", "These runs were for 5 cuts of its faces together."]}}